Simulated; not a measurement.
{"reaction": "[Pb(NH₃)(H₂O)₅]²⁺ + NH₃ ⇌ [Pb(NH₃)₂(H₂O)₃]²⁺ + 2 H₂O", "what": "Binding of NH₃, to give Pb(II) with 2 × ammonia, at a net charge of +2", "ligand": {"name": "ammonia", "as_a_neutral_molecule": "NH₃", "SMILES_without_its_movable_protons,_and_with_its_donors_numbered": "[NH3:1]"}, "about": "An equilibrium in water at 25 °C and infinite dilution, of the sort that decides what wet etches, cleans and polishes dissolve and keep in solution. A complex here has one central atom, and is given in its lowest form found, with whatever number of bound waters that has. Ions and ligands are crossed to fill series, so many of these species would really precipitate, polymerise or react further, or form too slowly to be seen, and none of that is considered.", "series": ["Binding of NH₃, to give M(II) with 2 × ammonia, at a net charge of +2", "Binding of L, with a charge of 0, to give Pb(II) with 2 × L, at a net charge of +2", "Binding of NH₃, to give Pb(II) with n × ammonia, at a net charge of +2"], "method": {"solvent": "There are two models of the water, both inside a continuum. The fuller one gives each solute 12 explicit outer waters, beyond any that are bound to its centre. The other has no outer waters. The continuum has no hydrogen bonds, and hydrates small or highly charged ions too weakly, so without outer waters a reaction that neutralises charge is often too favourable by many powers of ten.", "structures": "The learned potential OrbMol-v2, with a cheap continuum and corrections from DFT, searched the number of bound waters, the donors, the protons' places, the shape and the conformation. The lowest forms were then relaxed in B3LYP-D4 by PySCF, in C-PCM water with SMD's radii, with def2-SVP on H to F, def2-TZVP on heavier atoms (less the main groups' f functions), and diffuse functions on N, chalcogens and halogens. They were ranked by their free energy in ωB97M-V, the main method, less 8 kJ/mol for each bound water, which is our estimate of its gain from outer waters. The lowest was given outer waters, as were any close second and any likely form with one or two more bound waters, which may last only among outer ones. The lowest of those was then taken, by that method and the potential's vibrations, or by DFT's own where those were in doubt. It's used in every method. The model with no outer waters uses the form from which that cluster was begun, which needn't be its own lowest. Except under its clusters, a species is described below as it is with no outer waters.", "outer_waters": "The learned potential searched about 250 arrangements of the outer waters on that form, and B3LYP-D4 relaxed the whole of the likeliest cluster in which the solute keeps its protons and ligands. Its vibrations are from one-sided differences of DFT's forces, less the potential's estimate of their anharmonic error. A solute X has the chemical potential of X(H₂O)₁₂, less that of (H₂O)₁₂ at a twelfth of the liquid's concentration. One minimum so stands for the liquid's many arrangements. Bound waters may come off as it relaxes, which leaves more than 12 outer ones, and those further ones are subtracted at water's own chemical potential. The solute's conformation isn't searched again among the waters, so it may keep an inner hydrogen bond that they would really open. A free ligand, or an ion with only water's ligands, usually has the mean of two or three independent searches. Any CCSD(T) value with outer waters is ωB97M-V's, plus what CCSD(T) changes in the reaction without them, in which each proton is for this counted as H₃O⁺ less H₂O. There is none if a species has another form among the waters.", "free_energies": "All methods share the terms for nuclear motion: a rigid rotor with B3LYP-D4's unscaled harmonic vibrations, from differences of its forces, with Grimme's free-rotor entropy for modes under about 100 cm⁻¹. Small imaginary wavenumbers, which waters' nearly free turns often give, count as real. The terms include the spin's multiplicity and the symmetry number, which for a complex and its clusters is that of its donors on the nearest ideal polyhedron, halved if it's chiral and its ligand isn't. A linear complex has the whole molecule's, if that is larger. Other forms, conformers and orbital degeneracy aren't counted. Solutes are at 1 mol/L, and water is the pure liquid.", "energies": "Final energies are single points by PySCF, in the def2-TZVPD basis with density fitting, in SMD's continuum of water at 25 °C, with SMD18's radii for Br and I and at least 2 Å for each metal. Elements past Kr have def2's scalar-relativistic core potentials, and there is no other relativity, no spin–orbit coupling and no counterpoise correction. The second continuum is C-PCM, with 1.2 times the van der Waals radii (1.32 Å for H, and at least 2.4 Å for metals) and no surface tensions. The values in a vacuum are on the same structures. There most ions with two or more negative charges don't bind their last electrons, which only the basis holds in. CCSD(T) is a composite estimate of its basis limit in a vacuum, with ωB97M-V's solvation energy added: Hartree–Fock in quadruple zeta, MP2's correlation extrapolated from triple and quadruple zeta (both by PySCF), and Psi4's DLPNO-CCSD(T) less its local MP2 in triple zeta, with its normal cut-offs, but for a tight one on pairs and looser ones on triples. The bases are jun-cc-pV(n+d)Z for H, B to F and Al to Cl, cc-pwCVnZ for the d block, and aug-cc-pwCVnZ less its highest diffuse shell for the heavier p block, with core potentials from Cu on. The d block's outer cores and the heavier p block's d shells are correlated, and other cores are frozen. On 14 small reactions of ours, the local approximation was 0.014 eV (0.6% of their mean size) from canonical CCSD(T) on average, and at most 0.04 eV (3%), and bound every complex a little too weakly.", "water": "With outer waters, a water molecule's chemical potential is the step from (H₂O)₁₂ to (H₂O)₁₃, by the means of about 16 searches of each. Without them, it's that of one molecule in the continuum, at 55.34 mol/L.", "properties": "Charges, spins and Wiberg's bond orders are of ωB97M-V's orbitals in SMD, in intrinsic atomic orbitals that are built on the free atoms' Hartree–Fock orbitals. The frontier levels are that calculation's too, where the lowest empty one is often a diffuse state, and the dipole is about the centre of mass.", "tests": "Of 464 species that were searched again with twice the starts, 13 came out over 14 kJ/mol lower with outer waters, which is 2.5 powers of ten in a constant, and 13 as much higher. The largest fall was 25 kJ/mol. Of 925 searches of outer waters on ions that had several, 1 ended over 25 kJ/mol above their middle one, or the lower of two. Such a stray is left out, but wouldn't be noticed in a complex with a ligand, which nearly always has only one. In 189 reactions with no outer waters, ωB97M-V/def2-QZVPPD was 2.9 kJ/mol from the main method on average (4.2% of their free energies' mean size). In 189 reactions with no outer waters, ωB97M-V by Psi4 was 0.9 kJ/mol from the main method on average (1.3% of their free energies' mean size).", "runs": "The runs below include those on rival forms, whose warnings needn't apply to the forms that are used."}, "results": [{"model": "with 12 outer waters", "equation": "[Pb(NH₃)(H₂O)₅]²⁺ + NH₃ ⇌ [Pb(NH₃)₂(H₂O)₃]²⁺ + 2 H₂O", "known_error": "Against 553 binding constants that were measured, or follow from measured constants, ωB97M-V's values with 12 outer waters were 2.5 powers of ten off on average (50% of their mean size), with a mean error of +1.8. The other methods' average misses were: PBE0-D3(BJ) 3.3, r²SCAN-D4 2.9, CCSD(T) 2.5 (on 131). Between like-charged cases that differ only in the ion or the ligand, the 2741 changes were off by 67% of their measured mean size, and 92% of the 1754 of a power of ten or more had the right sign. Within one oxidation state, the 2708 changes were off by 67% of their measured mean size, and 92% of the 1736 of a power of ten or more had the right sign. The check of ωB97M-V, whose marks were 2 powers of ten, 50% and 85%, was missed. For the 270 with a ligand that we class, like this one, as binding by one donor, the mean error was +0.3, with a standard deviation of 1.9. For the 78 with this case's charges, the mean error was +2.4, with a standard deviation of 1.8. For the 24 with this ion, the mean error was +0.6, with a standard deviation of 2.6. For the 23 with this ligand, the mean error was +1.3, with a standard deviation of 1.1.", "scatter": "Independent searches of one solute's outer waters scatter by about 6 kJ/mol, which here is a standard deviation of about 1.5 in the value.", "log₁₀ K of binding": {"ωB97M-V": 3.5, "PBE0-D3(BJ)": 3.5, "r²SCAN-D4": 3.3}, "agreement": "The 3 methods agree in sign, and span 0.2, or 6% of ωB97M-V's value. They share the structures and the model of the water, whose errors aren't in that spread."}, {"model": "with no outer waters", "equation": "[Pb(NH₃)(H₂O)₅]²⁺ + NH₃ ⇌ [Pb(NH₃)₂(H₂O)₂]²⁺ + 3 H₂O", "known_error": "Against 553 binding constants that were measured, or follow from measured constants, ωB97M-V's values with no outer waters were 9.3 powers of ten off on average (185% of their mean size), with a mean error of +9.3. The other methods' average misses were: PBE0-D3(BJ) 10.0, r²SCAN-D4 10.1, LC-ωPBE-D3(BJ) 10.4, CCSD(T) 9.1 (on 188). Between like-charged cases that differ only in the ion or the ligand, the 2741 changes were off by 121% of their measured mean size, and 93% of the 1754 of a power of ten or more had the right sign. Within one oxidation state, the 2708 changes were off by 120% of their measured mean size, and 93% of the 1736 of a power of ten or more had the right sign. The check of ωB97M-V, whose marks were 2 powers of ten, 50% and 85%, was missed. For the 270 with a ligand that we class, like this one, as binding by one donor, the mean error was +6.9, with a standard deviation of 5.1. For the 78 with this case's charges, the mean error was +4.3, with a standard deviation of 3.5. For the 24 with this ion, the mean error was +7.2, with a standard deviation of 5.2. For the 23 with this ligand, the mean error was +3.0, with a standard deviation of 1.5.", "log₁₀ K of binding": {"ωB97M-V": 5.0, "PBE0-D3(BJ)": 6.1, "r²SCAN-D4": 4.7, "LC-ωPBE-D3(BJ)": 6.8, "CCSD(T)": 5.9}, "agreement": "The 5 methods agree in sign, and span 2.1, or 42% of ωB97M-V's value. They share the structures and the model of the water, whose errors aren't in that spread.", "in_another_continuum": {"ωB97M-V in C-PCM": 2.0}}], "free_energy's_parts_kJ_per_mol": {"ωB97M-V energy in a vacuum": 106.3, "ωB97M-V SMD solvation": -98.5, "B3LYP-D4 nuclear motion, with spin and symmetry": -36.5, "total with no outer waters": -28.7, "ωB97M-V change to the model with outer waters": 8.8, "total with 12 outer waters": -19.9}, "species": [{"species": "[Pb(NH₃)(H₂O)₅]²⁺", "spin": "singlet", "coordination_number": 6, "shape": "distorted pentagonal pyramidal", "bonds_to_the_centre": [{"donor": "NH₃", "B3LYP-D4_lengths_Å": [2.459], "ωB97M-V_bond_orders": [0.41]}, {"donor": "H₂O", "B3LYP-D4_lengths_Å": [2.622, 2.662, 2.683, 2.722, 2.753], "ωB97M-V_bond_orders": [0.2, 0.18, 0.18, 0.16, 0.15]}], "ωB97M-V_charges_e": {"Pb": 1.28, "NH₃": 0.23, "H₂O, on average": 0.1}, "most_positive_proton": {"on": "O", "ωB97M-V_charge_e": 0.424, "B3LYP-D4_bond_length_Å": 0.971}, "ωB97M-V_levels_eV": {"highest filled": -10.588, "lowest empty": 0.49}, "ωB97M-V_dipole_D": 8.57, "ωB97M-V_SMD_solvation_energy_kJ_per_mol": -902.2, "CCSD_T1_diagnostic": 0.0107, "B3LYP-D4_zero_point_energy_kJ_per_mol": 406.4, "symmetry_number": 5, "searched": {"relaxations by the learned potential": 264, "constitutions ranked by DFT": 11, "forms that DFT began to relax": 7}, "other_forms": [{"form": "[Pb(NH₃)(H₂O)₄]²⁺", "spin": "singlet", "shape": "square pyramidal", "donors": {"NH₃": 1, "H₂O": 4}, "free_energy_above_it_with_no_outer_waters_kJ_per_mol": {"ωB97M-V": -3.9, "PBE0-D3(BJ)": -5.4, "r²SCAN-D4": -1.7, "LC-ωPBE-D3(BJ)": -7.6}}, {"form": "[Pb(NH₃)(H₂O)₃]²⁺", "spin": "singlet", "shape": "seesaw", "donors": {"NH₃": 1, "H₂O": 3}, "free_energy_above_it_with_no_outer_waters_kJ_per_mol": {"ωB97M-V": -8.5, "PBE0-D3(BJ)": -9.8, "r²SCAN-D4": -4.3, "LC-ωPBE-D3(BJ)": -14.0}}], "forms_compared_with_outer_waters": {"about": "Each is from its own search, and as DFT left it. Their free energies are by ωB97M-V and the learned potential's vibrations, and are unsure by about 10 kJ/mol. ", "forms": [{"form": "[Pb(NH₃)(H₂O)₅]²⁺", "spin": "singlet", "shape": "pentagonal pyramidal", "donors": {"NH₃": 1, "H₂O": 5}, "free_energy_kJ_per_mol": 0}, {"form": "[Pb(NH₃)(H₂O)₄]²⁺", "spin": "singlet", "shape": "square pyramidal", "donors": {"NH₃": 1, "H₂O": 4}, "free_energy_kJ_per_mol": 18}]}, "its_clusters_with_outer_waters": [{"hydrogen_bonds_given_to_the_outer_waters": 10, "hydrogen_bonds_taken_from_them": 5, "ωB97M-V_charge_on_them_e": 0.37, "B3LYP-D4_bonds_to_the_centre_Å": {"NH₃": [2.453], "H₂O": [2.656, 2.693, 2.695, 2.721, 2.763]}, "ωB97M-V_chemical_potential_less_that_with_no_outer_waters_kJ_per_mol": 4.7}]}, {"species": "NH₃", "spin": "singlet", "most_positive_proton": {"on": "N", "ωB97M-V_charge_e": 0.304, "B3LYP-D4_bond_length_Å": 1.023}, "ωB97M-V_most_negative_donor's_charge_e": -0.91, "ωB97M-V_levels_eV": {"highest filled": -10.225, "lowest empty": 1.528}, "ωB97M-V_dipole_D": 2.06, "ωB97M-V_SMD_solvation_energy_kJ_per_mol": -13.8, "CCSD_T1_diagnostic": 0.0081, "B3LYP-D4_zero_point_energy_kJ_per_mol": 88.7, "symmetry_number": 3, "searched": {"relaxations by the learned potential": 88, "constitutions ranked by DFT": 1, "forms that DFT began to relax": 1}, "its_clusters_with_outer_waters": [{"hydrogen_bonds_given_to_the_outer_waters": 0, "hydrogen_bonds_taken_from_them": 1, "ωB97M-V_charge_on_them_e": -0.11, "ωB97M-V_chemical_potential_less_that_with_no_outer_waters_kJ_per_mol": 13.4}, {"hydrogen_bonds_given_to_the_outer_waters": 0, "hydrogen_bonds_taken_from_them": 1, "ωB97M-V_charge_on_them_e": -0.12, "ωB97M-V_chemical_potential_less_that_with_no_outer_waters_kJ_per_mol": 7.4}, {"hydrogen_bonds_given_to_the_outer_waters": 1, "hydrogen_bonds_taken_from_them": 1, "ωB97M-V_charge_on_them_e": -0.1, "ωB97M-V_chemical_potential_less_that_with_no_outer_waters_kJ_per_mol": 12.0}]}, {"species": "[Pb(NH₃)₂(H₂O)₂]²⁺", "spin": "singlet", "coordination_number": 4, "shape": "distorted seesaw", "opposite_each_other": ["H₂O and H₂O"], "bonds_to_the_centre": [{"donor": "NH₃", "B3LYP-D4_lengths_Å": [2.465, 2.467], "ωB97M-V_bond_orders": [0.41, 0.41]}, {"donor": "H₂O", "B3LYP-D4_lengths_Å": [2.602, 2.608], "ωB97M-V_bond_orders": [0.21, 0.21]}], "ωB97M-V_charges_e": {"Pb": 1.3, "NH₃, on average": 0.23, "H₂O, on average": 0.11}, "most_positive_proton": {"on": "O", "ωB97M-V_charge_e": 0.427, "B3LYP-D4_bond_length_Å": 0.971}, "ωB97M-V_levels_eV": {"highest filled": -10.579, "lowest empty": 0.589}, "ωB97M-V_dipole_D": 7.37, "ωB97M-V_SMD_solvation_energy_kJ_per_mol": -922.1, "CCSD_T1_diagnostic": 0.0108, "B3LYP-D4_zero_point_energy_kJ_per_mol": 320.1, "symmetry_number": 2, "searched": {"relaxations by the learned potential": 352, "constitutions ranked by DFT": 19, "forms that DFT began to relax": 11}, "other_forms": [{"form": "[Pb(NH₃)₂(H₂O)]²⁺", "spin": "singlet", "shape": "trigonal pyramidal", "donors": {"NH₃": 2, "H₂O": 1}, "free_energy_above_it_with_no_outer_waters_kJ_per_mol": {"ωB97M-V": 2.4, "PBE0-D3(BJ)": 1.8, "r²SCAN-D4": 5.0, "LC-ωPBE-D3(BJ)": 0.2}}], "B3LYP-D4_harmonic_wavenumbers_cm⁻¹": "48i 40 49 67 74 101 108 113 146 168 211 290 300 330 363 415 434 519 530 544 561 1164 1174 1572 1573 1574 1576 1578 1579 3446 3447 3566 3566 3568 3569 3750 3751 3829 3829", "B3LYP-D4_atoms_Å": "Pb 0.000 0.000 0.000; N -1.633 0.654 1.730; H -1.267 1.377 2.356; H -2.488 1.023 1.305; H -1.900 -0.146 2.311; N 1.612 1.150 1.468; H 1.424 0.969 2.458; H 1.593 2.164 1.330; H 2.566 0.833 1.275; O 0.571 -1.809 1.781; O -0.643 2.449 -0.626; H 0.380 -1.541 2.696; H 0.050 -2.617 1.644; H -0.210 2.735 -1.447; H -0.382 3.109 0.037", "forms_compared_with_outer_waters": {"about": "Each is from its own search, and as DFT left it. Their free energies are by ωB97M-V and B3LYP-D4's vibrations, since the learned potential's were in doubt here.", "forms": [{"form": "[Pb(NH₃)₂(H₂O)₃]²⁺", "spin": "singlet", "shape": "square pyramidal", "donors": {"NH₃": 2, "H₂O": 3}, "free_energy_kJ_per_mol": 0}, {"form": "[Pb(NH₃)₂(H₂O)₂]²⁺", "spin": "singlet", "shape": "seesaw", "donors": {"NH₃": 2, "H₂O": 2}, "free_energy_kJ_per_mol": 10}]}, "its_clusters_with_outer_waters": [{"its_form_in_this_cluster": {"form": "[Pb(NH₃)₂(H₂O)₃]²⁺", "spin": "singlet", "shape": "square pyramidal", "donors": {"NH₃": 2, "H₂O": 3}}, "hydrogen_bonds_given_to_the_outer_waters": 8, "hydrogen_bonds_taken_from_them": 1, "ωB97M-V_charge_on_them_e": 0.36, "B3LYP-D4_bonds_to_the_centre_Å": {"NH₃": [2.452, 2.544], "H₂O": [2.588, 2.639, 2.819]}, "ωB97M-V_chemical_potential_less_that_with_no_outer_waters_kJ_per_mol": -2.7}], "the_first_cluster's_B3LYP-D4_atoms_Å": "Pb 0.000 0.000 0.000; N -2.156 0.689 0.943; H -2.061 1.460 1.609; H -2.780 0.998 0.196; H -2.615 -0.083 1.428; N 1.014 1.607 1.692; H 0.573 1.505 2.610; H 0.912 2.580 1.399; H 2.013 1.424 1.807; O -0.089 -1.351 2.206; O -0.641 2.302 -1.121; H -0.194 -0.709 2.945; H -0.942 -1.842 2.189; H 0.199 2.665 -1.499; H -0.888 2.940 -0.406; O -1.595 -2.248 -0.594; H -1.883 -2.506 0.305; H -2.386 -1.808 -0.984; O -2.589 -2.611 2.111; H -3.432 -2.290 1.691; H -2.709 -3.573 2.298; O -1.810 2.926 3.284; H -1.421 2.098 3.656; H -2.742 2.915 3.546; O 1.734 3.446 -1.835; H 2.474 2.835 -1.694; H 1.718 4.023 -1.031; O -2.945 1.549 -2.387; H -2.100 1.857 -1.974; H -3.577 2.267 -2.231; O -1.193 4.079 0.889; H -1.889 4.731 0.718; H -1.419 3.666 1.761; O -2.999 -0.945 4.260; H -3.255 -1.416 5.068; H -2.828 -1.643 3.578; O -0.746 0.538 4.164; H -0.265 0.552 5.006; H -1.570 0.011 4.334; O 1.354 5.034 0.375; H 0.455 4.738 0.651; H 1.923 4.868 1.141; O -3.806 -0.876 -1.538; H -4.301 -1.259 -2.278; H -3.517 0.024 -1.844; O -4.806 -1.537 0.984; H -4.509 -1.205 0.108; H -4.918 -0.745 1.557; O -4.963 0.489 2.916; H -4.273 0.050 3.466; H -4.563 1.328 2.640; O -2.827 -5.293 2.688; H -2.559 -5.853 1.942; H -3.737 -5.568 2.882"}], "run_times": ["a search by a learned potential (OrbMol-v2, with a cheap continuum), with single points by B3LYP-D4 in C-PCM water in PySCF, 4 runs (3 to 21 atoms): 18 to 269 s each on 8 vCPUs (AMD EPYC, Intel Xeon).", "relaxation of the likeliest forms by B3LYP-D4 in C-PCM water, in PySCF, 4 runs (20 to 24 atoms): 150 to 648 s each on 8 vCPUs (AMD EPYC).", "a search by a learned potential (OrbMol-v2, with a cheap continuum), with single points and forces by B3LYP-D4 in C-PCM water in PySCF, 2 runs (23 to 24 atoms): 289 to 342 s each on 8 vCPUs (AMD EPYC, Intel Xeon).", "relaxation of the likeliest forms by B3LYP-D4 in C-PCM water, in PySCF, 2 runs (3 to 4 atoms): 17 to 23 s each on 4 vCPUs (AMD EPYC).", "vibrations by B3LYP-D4 in C-PCM water, in PySCF, 5 runs (3 to 15 atoms): 5 to 380 s each on 4 vCPUs (AMD EPYC).", "def2-TZVPD single points in PySCF, in four functionals in SMD water, and in ωB97M-V also in C-PCM and a vacuum, 10 runs (3 to 20 atoms): 11 to 395 s each on 4 vCPUs (AMD EPYC, Intel Xeon).", "vibrations by B3LYP-D4 in C-PCM water, in PySCF, 2 runs (17 to 20 atoms): 173 to 270 s each on 16 vCPUs (AMD EPYC, Intel Xeon).", "a search for forms with more bound waters by a learned potential (OrbMol-v2, with a cheap continuum), with single points by B3LYP-D4 in C-PCM water in PySCF, 2 runs (21 to 23 atoms): 63 to 70 s each on 8 vCPUs (AMD EPYC, Intel Xeon).", "a search of outer waters by a learned potential (OrbMol-v2, with a cheap continuum), 9 runs (40 to 59 atoms): 514 to 1,095 s each on 32 vCPUs (AMD EPYC, Intel Xeon).", "relaxation with outer waters by B3LYP-D4 in C-PCM water, in PySCF, 9 runs (40 to 59 atoms): 252 to 1,175 s each on 16 vCPUs (AMD EPYC, Intel Xeon).", "def2-TZVPD single points in PySCF, in three functionals in SMD water, 5 runs (48 to 56 atoms): 681 to 1,141 s each on 16 vCPUs (AMD EPYC).", "def2-TZVPD single points in PySCF, in three functionals in SMD water (59 atoms): 877 s on 32 vCPUs (Intel Xeon).", "vibrations with outer waters by B3LYP-D4 in C-PCM water, in PySCF, 11 runs (40 to 59 atoms): 763 to 3,786 s each on 32 vCPUs (AMD EPYC, Intel Xeon).", "def2-TZVPD single points in PySCF, in three functionals in SMD water, 3 runs (40 atoms): 663 to 699 s each on 8 vCPUs (AMD EPYC)."]}